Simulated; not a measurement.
{"formula": "KBiNiBr6", "space_group": "P312", "property": "relaxed structure and formation energy", "method": {"name": "r²SCAN+U+rVV10 (U = 2.4 eV on Ni)", "program": "dft", "known_error": "On oxides and halides with a U in our tests, it missed measured formation enthalpies by 0.03 eV per atom and volumes by 2% on average. Its competing phases and elements may have used any of our builds. Put on one zero, their energies agreed within 0.13 meV per atom in nine of ten, but about one magnetic run in fifty ended in another state."}, "notes": ["A learned potential took the relaxation's first steps, and DFT finished it. No distortion of lower symmetry was looked for, except any that an order of spins or orbitals brings, so the crystal may be unstable against one.", "The values with spin–orbit coupling rest on a further run, with no atom moved and the spins started along c. All the others leave it out. In our tests on four compounds of Pb, formation energies lay 0.12 eV per atom below measured enthalpies on average without the coupling, and 0.03 below with it.", "The hull is built from a list of measured and predicted phases of these elements, in the same method. Most of those were relaxed by a learned potential and then loosely by DFT, which in a few left the potential's cell as it was.", "The energies of the metals with a U, and of O₂, F₂ and Cl₂, each have a shift that is fitted to measured formation enthalpies.", "Our list of phases has no other structure of this formula, so none was compared.", "Its gap is called direct or indirect in the zone of the magnetic cell, which is twice as large as the crystal's primitive cell and folds its bands.", "In our tests on five chlorides and bromides, the gap in r²SCAN with a U was up to 1.5 eV too narrow.", "With spin–orbit coupling a gap in r²SCAN+U+rVV10 is usually too narrow, so it needn't be nearer the real one than the gap without.", "r²SCAN+U+rVV10 can choose the wrong magnetic order, or give one to a crystal that really has none."], "caution": "Some of these results are doubtful; see the notes after them.", "values": {"formation_energy_eV_per_atom": -1.002, "energy_above_hull_meV_per_atom": 45, "band_gap_eV": 2.68, "gap_is_direct": false, "least_direct_gap_eV": 2.7, "density_g_per_cm3": 4.41, "volume_Å3_per_atom": 32.92, "magnetic_order": "antiferromagnetic", "kind_of_order_is_decided_in_this_method": false, "net_moment_μB_per_formula_unit": 0.0, "formation_energy_with_spin_orbit_eV_per_atom": -0.958, "band_gap_with_spin_orbit_eV": 2.5, "dimensions_of_bonding": 3, "is_polar": false, "nearest_neighbours_Å": {"Ni–Br": 2.58, "Bi–Br": 2.86, "K–Br": 3.22}, "neighbours": {"K": "6 Br at 3.22 Å [KBr₆ octahedron, angles 87 to 97°]", "Bi": "6 Br at 2.86 Å [BiBr₆ octahedron, angles 78 to 96°]", "Ni": "6 Br at 2.58 Å [NiBr₆ octahedron, angles 88 to 95°]", "Br": "1 Ni at 2.58 Å, 1 Bi at 2.86 Å (Ni–Br–Bi 97°) and 1 K at 3.22 Å"}, "lowest_mixture_of_other_formulas": [{"formula": "K2BiBr5", "space_group": "Pnma", "share_of_atoms": 0.444, "formation_energy_eV_per_atom": -1.449, "structure_is_by_analogy": true}, {"formula": "NiBr2", "space_group": "R-3m", "share_of_atoms": 0.333, "formation_energy_eV_per_atom": -0.666, "structure_is_from": "the Materials Project"}, {"formula": "BiBr3", "space_group": "C2/m", "share_of_atoms": 0.222, "formation_energy_eV_per_atom": -0.814, "structure_is_from": "the Materials Project"}], "energy_above_that_mixture_meV_per_atom": 45}, "structure": {"cell": {"a": 7.042, "c": 6.897}, "sites": [["K", "1a", 0, 0, 0], ["Bi", "1d", "1/3", "2/3", 0.5], ["Ni", "1f", "2/3", "1/3", 0.5], ["Br", "6l", 0.3822, 0.0311, 0.7234]], "relaxed_in": "r²SCAN+U+rVV10 (U = 2.4 eV on Ni)", "before_relaxation": {"source": "a calculated one from the Alexandria database", "space_group": "P312", "cell": {"a": 7.133, "c": 7.269}, "sites": [["K", "1a", 0, 0, 0], ["Bi", "1d", "1/3", "2/3", 0.5], ["Ni", "1f", "2/3", "1/3", 0.5], ["Br", "6l", 0.3856, 0.033, 0.7115]]}}, "notes_on_the_results": {"notes": ["The lowest orders that were compared lie within 1 meV per magnetic atom of each other, so in this method the crystal would order only below about 10 K, if at all, unless other pairs of spins couple more strongly.", "Through its 6 Br, Bi shares edges with 3 Ni. Through its 6 Br, Ni shares edges with 3 Bi. That count leaves out K.", "The formation energy is relative to bcc K, rhombohedral Bi, Ni's fitted energy and solid Br₂.", "The magnetic order is undecided, since the lowest states are too close to rank with confidence.", "Occupations of the d shells' natural orbitals, out of 1 for each spin, with U = 2.4 eV on Ni: Ni, majority 1.00 × 5 and minority 1.00 × 3, 0.18 × 2."]}, "run_times": {"relaxation_and_ground_state": ["The learned potential PET-OMat, first guess at the structure, which DFT may not use (9 atoms): 6 s on 4 vCPUs (AMD EPYC).", "r²SCAN+U+rVV10 single point, 8 runs: from 12 s (9 atoms, 3×3×3 k-mesh, light settings) to 51 s (9 atoms, 150 k-points, spin-polarised) on 4 vCPUs (Intel Xeon), summing to 3.5 min.", "r²SCAN+U+rVV10 single point, 2 runs (spin-polarised): 38 s (9 atoms, 192 k-points) and 39 s (18 atoms, 96 k-points) on 16 vCPUs (Intel Xeon).", "r²SCAN+U+rVV10 relaxation (9 atoms, 4×4×4 k-mesh, spin-polarised, 6 steps): 20 s on 16 vCPUs (Intel Xeon).", "r²SCAN+U+rVV10 single point with band energies, 4 runs (18 atoms, spin-polarised): from 25 s (12 k-points, bands at 13 k-points) to 77 s (96 k-points, bands at 69 k-points) on 16 vCPUs, summing to 3.3 min.", "r²SCAN+U+rVV10+SOC single point with band energies, 2 runs (18 atoms, 12 k-points): 51 s (bands at 13 k-points) and 70 s (with a search for the band edges over many further k-points) on 16 vCPUs (Intel Xeon).", "Together these used 2.1 vCPU-hours."]}}